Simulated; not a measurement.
{"property": "adsorption energy", "adsorbate": "CH3F", "adsorbate_name": "fluoromethane", "adsorbate_formula": "CH3F", "surface": "Ru(0001), with a full layer of H in fcc hollows", "series": ["Adsorption of the fluoromethanes on Ru(0001), with a full layer of H in fcc hollows, changing the number of F", "Adsorption of compounds of C on Ru(0001), with a full layer of H in fcc hollows, changing the ligands", "Adsorption of CH3F on Ru(0001), changing how the surface is ended"], "definition": "The energy of the slab with one adsorbate, less those of the relaxed clean slab and the free adsorbate, so that a negative one means binding. It has no zero-point, thermal or spin–orbit term.", "method": "Plane-wave PAW DFT, with a dipole correction and Gaussian smearing of 0.2 eV, extrapolated to none. r²SCAN+rVV10 relaxed the slabs at a cutoff of 570 eV with a shifted 2×2 mesh, and their energies are single points with a shifted 3×3 mesh. rev-vdW-DF2 and vdW-DF2 each relaxed the lowest structure and its references again, with no search of its own (so a looser form may be lower in it) and with the slab scaled to its own lattice, at 510 eV (570 for vdW-DF2). The free adsorbate is in a box, at Γ with 0.01 eV of smearing. The DFT code's cutoffs are the middle of a smooth edge, and its single points have its search for lower electronic states. The slab's runs have no spin.", "slab": "The slab was cut from the bulk crystal, with 4 atomic layers. The lowest 2 are held at the bulk's places. Its cell has 64 Ru and 16 H, and one adsorbate on one side, which is 0.99 per nm².", "search": "The learned potential PET-MAD with D3 and another learned potential proposed poses from 208 starts and 48 further moves. DFT took a few steps in 10 trials, and went on to relax 4. The search was for the whole molecule, and didn't look for its reactions, whose products may lie much lower. Starts were put in contact, so a barrier may lie between the gas and a structure here.", "known_errors": "This sort of face wasn't checked against measurements. On others r²SCAN+rVV10 mostly bound small adsorbates too strongly, with mean errors of 23% for atoms, radicals and CO on bare metals, 31% for other molecules there and 41% on bare conducting compounds. Against the RPA on its own structures, on Cu, Ru, Mo and TiN, r²SCAN+rVV10 bound molecules more strongly by 0.42 eV on average (44%, in 38 cases), and atoms and radicals by 0.45 eV (12%, in 17). rev-vdW-DF2 did so by 21% and 13%. In 70 random cases, two searches that were at least as thorough as this one differed by over 0.05 eV in five (by up to 1.2 eV, or about 50%), and in a sixth only one of them found a minimum with the molecule whole. So a lower structure is missed in a few per cent or more. In 25 cases, 1.3 to 2 times the area moved the energy by 0.02 eV on average (1%), and 0.19 at most. On ten metallic faces two more held layers moved CO's and O's energies by 0.06 eV on average (2%), and by 0.13 at most.", "adsorption_energy_eV": {"r²SCAN+rVV10": -0.22, "rev-vdW-DF2": -0.17, "vdW-DF2": -0.19}, "agreement": "The 3 functionals agree on the sign. They span 0.05 eV, or 23% of r²SCAN+rVV10's value.", "in_r²SCAN+rVV10": {"geometry": {"about": "A bond here is a distance within 0.4 Å of the sum of two covalent radii, or 0.3 Å with H.", "binding": "No atom of it is within bonding distance of the surface, and it has no ordinary hydrogen bond.", "pair_that_comes_nearest_to_a_bond_ang": {"adsorbate F to surface Ru": 3.29}, "height_of_its_lowest_F_over_the_outermost_Ru_ang": 3.28, "its_most_changed_bonds_free_and_adsorbed_ang": {"C–F": [[1.386, 1.392]], "C–H": [[1.09, 1.091], [1.091, 1.091], [1.09, 1.09]]}, "largest_move_in_the_slab_but_for_H_ang": {"Ru": 0.0}, "shortest_distance_to_its_periodic_images_ang": 8.77}, "parts_of_the_energy_eV": {"straining_the_slab": 0.0, "straining_the_adsorbate": 0.0, "joining_the_two_in_those_shapes": -0.22}, "rVV10's_term_within_the_whole_eV": -0.15, "bader_charges_e": {"net_on_the_adsorbate's_atoms": -0.02}, "dipole_of_the_free_adsorbate_debye": 1.76, "work_function_clean_and_covered_eV": [5.08, 4.78], "d_band_centre_of_the_clean_site_from_the_fermi_level_eV": {"Ru": -1.82}, "vibrations": {"about": "Harmonic and unscaled. The slab is fixed. Modes against the surface are rough, and those under 100 cm⁻¹ aren't listed.", "free_per_cm": [3110, 3108, 3020, 1490, 1489, 1478, 1195, 1195, 1053], "adsorbed_per_cm": [3113, 3100, 3013, 1481, 1479, 1471, 1190, 1189, 1031, 105], "change_of_zero_point_energy_on_adsorption_eV": 0.02}, "structure": {"about": "In Å, from the slab's nearest atom, with z along the outward normal.", "cell_ang": [[10.788, 0.0, 0.0], [-5.394, 9.343, 0.0], [0.0, 0.0, 24.0]], "adsorbate": ["C -1.19 -0.88 2.75", "H -1.18 0.15 2.38", "H -1.15 -0.90 3.84", "H -2.08 -1.40 2.39", "F -0.06 -1.54 2.26"], "nearest_atoms_of_the_slab": ["H 0.00 0.00 0.00", "H -1.37 -2.37 0.00", "H 1.37 -2.37 0.01", "H -2.70 -0.02 0.01", "H -1.35 2.31 0.01", "H -4.04 -2.36 0.01", "Ru 0.00 -1.58 -1.03", "Ru -1.35 0.76 -1.03", "Ru -2.70 -1.58 -1.03", "H 2.69 -0.02 0.01", "H 0.00 -4.69 0.01"]}}, "as_the_other_functionals_relaxed_it": {"rev-vdW-DF2": {"lattice_longer_by_percent": 0.5, "distance_from_its_F_to_Ru_ang": 3.46}, "vdW-DF2": {"lattice_longer_by_percent": 3.6, "distance_from_its_F_to_Ru_ang": 3.47}}, "orbital_levels_from_the_vacuum_eV": {"about": "An empty level within 1.2 eV of the vacuum is left out.", "r²SCAN+rVV10": {"free_adsorbate": {"highest_filled": -8.42}}}, "runs_below": "They are those on the slab with its adsorbate, and any that ran out of memory. The references' had like inputs, and are left out with their warnings. The first steps were stopped after six on purpose, which the DFT code can call a failure.", "run_times": ["relaxations with a learned potential, and not DFT (85 atoms): 16 s on one shared H100.", "search for poses with the learned potential PET-MAD-S 1.6.0 and D3 (85 atoms): 841 s on 16 vCPUs (Intel Xeon).", "r²SCAN+rVV10 first steps from several poses in the DFT code, 3 runs (85 atoms): 637 to 732 s each on 8 vCPUs (AMD EPYC, Intel Xeon).", "r²SCAN+rVV10 relaxation, 2 runs (85 atoms): 70 to 133 s each on 8 vCPUs (AMD EPYC, Intel Xeon).", "r²SCAN+rVV10 forces at displaced structures, for vibrations, in the DFT code (85 atoms): 8,569 s on 8 vCPUs (Intel Xeon).", "r²SCAN+rVV10 single point, 4 runs (85 atoms): 363 to 1,669 s each on 8 vCPUs (AMD EPYC, Intel Xeon).", "rev-vdW-DF2 relaxation (85 atoms): 478 s on 8 vCPUs (Intel Xeon).", "rev-vdW-DF2 single point (85 atoms): 88 s on 8 vCPUs (AMD EPYC).", "vdW-DF2 relaxation (85 atoms): 458 s on 8 vCPUs (Intel Xeon).", "vdW-DF2 single point (85 atoms): 434 s on 8 vCPUs (Intel Xeon)."]}